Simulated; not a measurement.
{"formula": "Ba4BiSbO8", "space_group": "Cmmm", "property": "electric field gradients and quadrupole couplings", "method": {"name": "r²SCAN", "program": "dft", "known_error": "In our tests on 74 crystals, 83 quadrupole couplings of various elements lay typically 10% from the measured ones, and within 25% four times in five, though small ones can be far off."}, "notes": ["The gradients are for atoms at rest. Vzz is the tensor's principal value of largest size. A coupling is the size of eQVzz/h, for the isotope's tabulated quadrupole moment Q (Stone, IAEA, INDC(NDS)-0833, 2021, and for Bi arXiv:2503.19488). A site's number counts its element's sites in the structure's order. The gradients are calculated with harder PAW data than usual, which can change the gradients at elements other than Bi by about a tenth.", "Spin–orbit coupling is left out, which can move the gradients at and beside Bi and Sb. In our tests it moved some heavy elements' by next to nothing, and Bi's in Bi₂Se₃ by over half.", "The remaining notes are on the crystal's structure and ground state.", "With spin–orbit coupling a gap in r²SCAN is usually too narrow, so it needn't be nearer the real one than the gap without."], "values": {"sites": {"Ba1": {"Vzz_1e21_V_per_m2": -10.7, "asymmetry": 0.02, "isotope": "137Ba", "quadrupole_coupling_size_MHz": 61.1, "highest_NQR_line_MHz": 30.5}, "Ba2": {"Vzz_1e21_V_per_m2": -4.69, "asymmetry": 0.29, "isotope": "137Ba", "quadrupole_coupling_size_MHz": 26.8, "highest_NQR_line_MHz": 13.6}, "Bi": {"Vzz_1e21_V_per_m2": -40.3, "asymmetry": 0.0, "Vzz_axis": "along b (towards a neighbouring O)", "isotope": "209Bi", "quadrupole_coupling_size_MHz": 411, "highest_NQR_line_MHz": 68.5}, "Sb": {"Vzz_1e21_V_per_m2": -0.73, "asymmetry": 0.57, "isotope": "121Sb", "quadrupole_coupling_size_MHz": 9.62, "highest_NQR_line_MHz": 2.73}, "O1": {"Vzz_1e21_V_per_m2": 0.59, "asymmetry": 0.61, "isotope": "17O", "quadrupole_coupling_size_MHz": 0.363, "highest_NQR_line_MHz": 0.102}, "O2": {"Vzz_1e21_V_per_m2": 7.21, "asymmetry": 0.04, "isotope": "17O", "quadrupole_coupling_size_MHz": 4.46, "highest_NQR_line_MHz": 1.34}, "O3": {"Vzz_1e21_V_per_m2": 8.82, "asymmetry": 0.09, "isotope": "17O", "quadrupole_coupling_size_MHz": 5.46, "highest_NQR_line_MHz": 1.64}}}, "structure": {"cell": {"a": 6.031, "b": 13.495, "c": 6.089}, "sites": [["Ba", "4i", 0, 0.355, 0], ["Ba", "4j", 0, 0.1482, 0.5], ["Bi", "2a", 0, 0, 0], ["Sb", "2c", 0.5, 0, 0.5], ["O", "4i", 0, 0.1721, 0], ["O", "4j", 0, 0.3488, 0.5], ["O", "8o", 0.2647, 0, 0.2723]], "relaxed_in": "r²SCAN", "starting_structure": "a guess, made by putting other elements into another crystal's structure, and relaxing or resizing it with learned potentials"}, "ground_state": {"method": "r²SCAN", "program": "dft", "energy_above_hull_meV_per_atom": 5, "magnetic_order": "none"}, "notes_on_the_results": {"notes": ["By Löwdin's projections, Bi's p orbital along the axis of Vzz holds 0.60 electrons, and the two across it 0.51 each on average. These counts move charge from anions to cations, so they compare only between sites with like neighbours, and to about 0.03 electron. In our tests an imbalance of under 0.2 electron followed the gradient poorly.", "The remaining notes are on the crystal's structure and ground state.", "Without spin–orbit coupling, a wide gap in r²SCAN of an oxide of Bi is typically within about 10% of the measured edge of absorption."]}, "run_times": {"this_property": ["r²SCAN single point with electric field gradients (14 atoms, 144 k-points, 800 eV cutoff): 39 s on 4 vCPUs (AMD EPYC).", "r²SCAN single point (14 atoms, 144 k-points): 21 s on 4 vCPUs (AMD EPYC).", "Together these used 4.0 vCPU-minutes."]}}